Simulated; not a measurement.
{"formula": "ScIn7", "space_group": "Fm-3m", "property": "relaxed structure and formation energy", "method": {"name": "r²SCAN", "program": "dft", "known_error": "On alloys and other crystals with few anions or none in our tests, it missed measured formation enthalpies by 0.05 eV per atom and volumes by 1.5% on average. Its competing phases and elements may have used any of our builds. Put on one zero, their energies agreed within 0.13 meV per atom in nine of ten, but about one magnetic run in fifty ended in another state."}, "notes": ["A learned potential took the relaxation's first steps, and DFT finished it. No distortion of lower symmetry was looked for, except any that an order of spins or orbitals brings, so the crystal may be unstable against one.", "The hull is built from a list of measured and predicted phases of these elements, in the same method. Most of those were relaxed by a learned potential and then loosely by DFT, which in a few left the potential's cell as it was.", "In our tests the cohesive energies of 22 transition metals missed by 0.4 eV per atom on average, and a compound carries its elements' errors in proportion.", "The states at the Fermi level are averaged over about 0.1 eV.", "A label such as In1 counts that element's sites, in the structure's order.", "The formation energy is relative to hcp Sc (ferromagnetic in r²SCAN, unlike the real metal; the moments lower that metal by about 40 meV per Sc atom) and tetragonal In.", "Our list of phases has no other structure of this formula, so none was compared."], "structure": {"cell": {"a": 9.237}, "sites": [["Sc", "4a", 0, 0, 0], ["In", "4b", 0.5, 0.5, 0.5], ["In", "24d", 0, 0.25, 0.25]], "relaxed_in": "r²SCAN", "before_relaxation": {"source": "a calculated one from the Alexandria database", "space_group": "Fm-3m", "cell": {"a": 9.313}, "sites": [["Sc", "4a", 0, 0, 0], ["In", "4b", 0.5, 0.5, 0.5], ["In", "24d", 0, 0.25, 0.25]]}}, "values": {"formation_energy_eV_per_atom": -0.151, "energy_above_hull_meV_per_atom": 59, "cohesive_energy_eV_per_atom": 2.75, "band_gap_eV": 0.0, "states_at_fermi_level_per_eV_per_atom": 0.47, "unenhanced_sommerfeld_coefficient_mJ_per_K2_per_mol_of_atoms": 1.11, "density_g_per_cm3": 7.15, "volume_Å3_per_atom": 24.63, "magnetic_order": "none", "dimensions_of_bonding": 3, "is_polar": false, "nearest_neighbours_Å": {"In–In": 3.27, "Sc–In": 3.27}, "neighbours": {"Sc": "12 In at 3.27 Å [cuboctahedron]", "In1": "12 In at 3.27 Å [cuboctahedron]", "In2": "2 Sc at 3.27 Å and 10 In at 3.27 Å [cuboctahedron]"}, "lowest_mixture_of_other_formulas": [{"formula": "Sc2In9", "space_group": "P-3m1", "share_of_atoms": 0.688, "formation_energy_eV_per_atom": -0.297, "structure_is_from": "our own calculations"}, {"formula": "In", "space_group": "Cmce", "share_of_atoms": 0.312, "formation_energy_eV_per_atom": -0.019, "lies_below_the_elements_reference": true, "structure_is_by_analogy": true}], "energy_above_that_mixture_meV_per_atom": 59}, "notes_on_the_results": {"notes": ["The relaxed crystal is itself among the listed phases, one from Alexandria.", "No lower state came from starting with parallel or opposed spins."]}, "run_times": {"relaxation_and_ground_state": ["The learned potential PET-MAD, first guess at the structure, which DFT may not use (8 atoms): 14 s on 4 vCPUs (AMD EPYC).", "r²SCAN single point, 6 runs: from 7 s (8 atoms, 6×6×6 k-mesh, light settings) to 22 s (16 atoms, 108 k-points, spin-polarised, light settings) on 4 vCPUs (AMD EPYC), summing to 61 s.", "r²SCAN single point (16 atoms, 108 k-points, spin-polarised, light settings): 7 s on 16 vCPUs (AMD EPYC).", "r²SCAN relaxation (8 atoms, 6×6×6 k-mesh, 4 steps): 11 s on 4 vCPUs (AMD EPYC).", "r²SCAN single point with band energies (8 atoms, 6×6×6 k-mesh, bands at 51 k-points): 9 s on 4 vCPUs (AMD EPYC).", "Together these used 8.2 vCPU-minutes."]}}